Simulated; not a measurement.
{"series": "Mo_S in monolayer MoS₂", "what_changes": "the biaxial strain", "about": "These values are gathered from the members' own records, and the series may have further members that aren't given here. A pair of members is compared in the methods that have both. The methods disagree on it if two put it in opposite orders, each by more than any stated margin, and it's otherwise too close to tell if one is within that margin. Signs are counted likewise. A percentage is null where the mean size is within the margin. Agreement between methods doesn't show that they're right.", "quantities": [{"quantity": "the neutral defect's formation energy, with every element from its own phase, in eV", "methods_and_checks": ["Plane-wave DFT, of single defects or pairs in free-standing monolayers, in cells of 72 to 252 sites at Γ, with no spin–orbit coupling. Each charge's lowest shape and spin was searched for, and charged cells are corrected to a lone defect. HSE06, r²SCAN+rVV10 and rev-vdW-DF2 are relaxed on their own lattices. The screened hybrid, whose exact exchange follows the sheet's screening, is a single point on HSE06's structure. X_Y is X on a site of Y, v a vacancy, ad an adatom and i an interstitial. The levels missed their lab check, by about 15% of the gap against 12 that were measured on substrates, and ordered those no better than chance. HSE06's type of doping was right in 24 of 26 cases. No formation energy was checked against a measurement."], "members": [{"member": "-2%", "HSE06": 4.78, "r²SCAN+rVV10": 5.06, "rev-vdW-DF2": 5.15}, {"member": "0%", "HSE06": 4.98, "r²SCAN+rVV10": 5.26, "rev-vdW-DF2": 5.35}, {"member": "+2%", "HSE06": 5.1, "r²SCAN+rVV10": 5.39, "rev-vdW-DF2": 5.49}, {"member": "+4%", "HSE06": 5.05, "r²SCAN+rVV10": 5.16, "rev-vdW-DF2": 5.07}], "agreement": {"margin": 0.1, "all methods": {"on_each_member's_sign": {"agree": 4, "disagree": 0}, "on_each_pair's_order": {"agree": 3, "disagree": 0, "too_close_to_tell": 3}}, "r²SCAN+rVV10 against HSE06": {"on_each_member's_sign": {"agree": 4, "disagree": 0}, "on_each_pair's_order": {"agree": 3, "disagree": 0, "too_close_to_tell": 3}, "mean_difference": 0.24, "mean_absolute_difference_as_percent_of_the_mean_size": 4.8, "mean_absolute_difference_in_changes_between_members_as_percent_of_their_mean_size": 52.4}, "rev-vdW-DF2 against HSE06": {"on_each_member's_sign": {"agree": 4, "disagree": 0}, "on_each_pair's_order": {"agree": 3, "disagree": 0, "too_close_to_tell": 3}, "mean_difference": 0.288, "mean_absolute_difference_as_percent_of_the_mean_size": 5.8, "mean_absolute_difference_in_changes_between_members_as_percent_of_their_mean_size": 107.8}}}, {"quantity": "the (+1/0) level, in eV above the middle of each method's own gap", "methods_and_checks": ["Plane-wave DFT, of single defects or pairs in free-standing monolayers, in cells of 72 to 252 sites at Γ, with no spin–orbit coupling. Each charge's lowest shape and spin was searched for, and charged cells are corrected to a lone defect. HSE06, r²SCAN+rVV10 and rev-vdW-DF2 are relaxed on their own lattices. The screened hybrid, whose exact exchange follows the sheet's screening, is a single point on HSE06's structure. X_Y is X on a site of Y, v a vacancy, ad an adatom and i an interstitial. The levels missed their lab check, by about 15% of the gap against 12 that were measured on substrates, and ordered those no better than chance. HSE06's type of doping was right in 24 of 26 cases. No formation energy was checked against a measurement."], "members": [{"member": "-2%", "note": "HSE06's gap is 2.50 eV.", "HSE06": -0.62, "screened hybrid": -0.54, "r²SCAN+rVV10": -0.52, "rev-vdW-DF2": -0.42}, {"member": "0%", "note": "HSE06's gap is 2.22 eV.", "HSE06": -0.56, "screened hybrid": -0.48, "r²SCAN+rVV10": -0.48, "rev-vdW-DF2": -0.42}, {"member": "+2%", "note": "HSE06's gap is 1.75 eV.", "HSE06": -0.58, "screened hybrid": -0.53, "r²SCAN+rVV10": -0.53, "rev-vdW-DF2": -0.43}, {"member": "+4%", "note": "HSE06's gap is 1.29 eV.", "HSE06": -0.68, "screened hybrid": -0.67, "r²SCAN+rVV10": -0.7, "rev-vdW-DF2": -0.75}], "agreement": {"margin": 0.1, "all methods": {"on_each_member's_sign": {"agree": 4, "disagree": 0}, "on_each_pair's_order": {"agree": 1, "disagree": 0, "too_close_to_tell": 5}}, "screened hybrid against HSE06": {"on_each_member's_sign": {"agree": 4, "disagree": 0}, "on_each_pair's_order": {"agree": 1, "disagree": 0, "too_close_to_tell": 5}, "mean_difference": 0.055, "mean_absolute_difference_as_percent_of_the_mean_size": 9.0, "mean_absolute_difference_in_changes_between_members_as_percent_of_their_mean_size": null}, "r²SCAN+rVV10 against HSE06": {"on_each_member's_sign": {"agree": 4, "disagree": 0}, "on_each_pair's_order": {"agree": 1, "disagree": 0, "too_close_to_tell": 5}, "mean_difference": 0.0525, "mean_absolute_difference_as_percent_of_the_mean_size": 10.2, "mean_absolute_difference_in_changes_between_members_as_percent_of_their_mean_size": null}, "rev-vdW-DF2 against HSE06": {"on_each_member's_sign": {"agree": 4, "disagree": 0}, "on_each_pair's_order": {"agree": 1, "disagree": 0, "too_close_to_tell": 5}, "mean_difference": 0.105, "mean_absolute_difference_as_percent_of_the_mean_size": 23.0, "mean_absolute_difference_in_changes_between_members_as_percent_of_their_mean_size": null}}}, {"quantity": "the (0/-1) level, in eV above the middle of each method's own gap", "methods_and_checks": ["Plane-wave DFT, of single defects or pairs in free-standing monolayers, in cells of 72 to 252 sites at Γ, with no spin–orbit coupling. Each charge's lowest shape and spin was searched for, and charged cells are corrected to a lone defect. HSE06, r²SCAN+rVV10 and rev-vdW-DF2 are relaxed on their own lattices. The screened hybrid, whose exact exchange follows the sheet's screening, is a single point on HSE06's structure. X_Y is X on a site of Y, v a vacancy, ad an adatom and i an interstitial. The levels missed their lab check, by about 15% of the gap against 12 that were measured on substrates, and ordered those no better than chance. HSE06's type of doping was right in 24 of 26 cases. No formation energy was checked against a measurement."], "members": [{"member": "-2%", "note": "HSE06's gap is 2.50 eV.", "HSE06": 0.44, "screened hybrid": 0.46, "r²SCAN+rVV10": 0.47, "rev-vdW-DF2": 0.61}, {"member": "0%", "note": "HSE06's gap is 2.22 eV.", "HSE06": 0.51, "screened hybrid": 0.53, "r²SCAN+rVV10": 0.53, "rev-vdW-DF2": 0.65}, {"member": "+2%", "note": "HSE06's gap is 1.75 eV.", "HSE06": 0.44, "screened hybrid": 0.47, "r²SCAN+rVV10": 0.46, "rev-vdW-DF2": 0.64}, {"member": "+4%", "note": "HSE06's gap is 1.29 eV. At the charge -1, r²SCAN+rVV10 has another shape or spin than HSE06, and rev-vdW-DF2 starts from that.", "HSE06": 0.45, "screened hybrid": 0.45, "r²SCAN+rVV10": 0.46, "rev-vdW-DF2": 0.53}], "agreement": {"margin": 0.1, "all methods": {"on_each_member's_sign": {"agree": 4, "disagree": 0}, "on_each_pair's_order": {"agree": 0, "disagree": 0, "too_close_to_tell": 6}}, "screened hybrid against HSE06": {"on_each_member's_sign": {"agree": 4, "disagree": 0}, "on_each_pair's_order": {"agree": 0, "disagree": 0, "too_close_to_tell": 6}, "mean_difference": 0.0175, "mean_absolute_difference_as_percent_of_the_mean_size": 3.8, "mean_absolute_difference_in_changes_between_members_as_percent_of_their_mean_size": null}, "r²SCAN+rVV10 against HSE06": {"on_each_member's_sign": {"agree": 4, "disagree": 0}, "on_each_pair's_order": {"agree": 0, "disagree": 0, "too_close_to_tell": 6}, "mean_difference": 0.02, "mean_absolute_difference_as_percent_of_the_mean_size": 4.3, "mean_absolute_difference_in_changes_between_members_as_percent_of_their_mean_size": null}, "rev-vdW-DF2 against HSE06": {"on_each_member's_sign": {"agree": 4, "disagree": 0}, "on_each_pair's_order": {"agree": 0, "disagree": 0, "too_close_to_tell": 6}, "mean_difference": 0.148, "mean_absolute_difference_as_percent_of_the_mean_size": 32.1, "mean_absolute_difference_in_changes_between_members_as_percent_of_their_mean_size": null}}}]}